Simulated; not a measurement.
{"formula": "NaCu2(SeO4)2(OH)2", "space_group": "C2/m", "property": "surface energy and band edges", "of": {"face": "(0 0 1)", "terminations": ["O, with Na at 0.29 Å and Se at 1.58 Å beneath it as cut", "O, with Se at 1.58 Å beneath it as cut"]}, "method": {"name": "r²SCAN on a slab, with HSE06 for the band edges that are marked so", "program": "dft"}, "notes": ["The cut isn't flat, but goes round some atoms.", "The cut breaks 13.7 Na–O (2.48 to 2.79 Å) bonds per nm², besides 6.8 H···O (1.77 Å) hydrogen bonds, for the two new faces together.", "The slab's two sides differ, so its energy and stress are their means, and any pair of numbers is in the order of the terminations.", "The slab is bare and stoichiometric. A learned potential (PET-OMat) chose its cut and starting positions, from which r²SCAN relaxed it, with its middle held.", "The remaining notes are on the crystal's structure and ground state.", "r²SCAN can choose the wrong magnetic order, or give one to a crystal that really has none."], "caution": "Some of these results are doubtful; see the notes after them.", "values": {"mean_surface_energy_J_per_m2": null, "ionisation_energy_eV": null, "electron_affinity_eV": null}, "structure": {"cell": {"a": 9.377, "b": 6.232, "c": 7.803, "beta": 121.88}, "sites": [["Na", "2a", 0, 0, 0], ["Cu", "4f", 0.25, 0.25, 0.5], ["H", "4i", 0.2112, 0, 0.6981], ["Se", "4i", 0.4151, 0, 0.1946], ["O", "4i", 0.1716, 0, 0.5539], ["O", "4i", 0.276, 0, 0.956], ["O", "4i", 0.3195, 0, 0.3201], ["O", "8j", 0.0364, 0.2812, 0.2493]], "relaxed_in": "r²SCAN", "starting_structure": "a calculated one from the Materials Project", "slab": {"atoms": 102, "thickness_A": 19.9, "surface_cell": {"a": 5.59, "b": 10.52, "gamma": 83.4}}}, "ground_state": {"method": "r²SCAN", "program": "dft", "energy_above_hull_meV_per_atom": 27, "magnetic_order": "antiferromagnetic"}, "notes_on_the_results": {"notes": ["The slab, or the cell that it's set against, may not have kept the crystal's state of spins and orbitals, since the slab has under a quarter of that cell's gap. So its figures are unreliable, and none is given as a value.", "The remaining notes are on the crystal's structure and ground state.", "In its magnetic order, a distortion strains the crystal by up to 1.2% and shifts atoms by up to 0.06 Å, which is averaged out in the structure that is given.", "Without a U, the gap in r²SCAN of a compound with moments on an open d shell can be several times too narrow."], "on_the_method": {"known_error": "None applies, since it gives no value."}}, "run_times": {"this_property": ["The learned potential PET-OMat, first guess at the structure, which DFT may not use (34 atoms): 13 s on 4 vCPUs (AMD EPYC).", "The learned potential PET-OMat, screening and relaxations of candidate slabs, 5 runs: from 8 s (at most 96 atoms) to 15 min (at most 200 atoms, 9 faces) on 16 vCPUs (AMD EPYC), summing to 29 min.", "r²SCAN relaxation in a fixed cell, 7 runs (spin-polarised, cell with vacuum): from 3.3 min (68 atoms, 12 k-points, 7 steps) to 16 min (238 atoms, 4 k-points, 14 steps) on 16 vCPUs (AMD EPYC), summing to 48 min.", "r²SCAN single point, 15 runs (spin-polarised): from 35 s (34 atoms, 96 k-points) to 13 min (102 atoms, 60 k-points, cell with vacuum) on 16 vCPUs (AMD EPYC), summing to 82 min.", "r²SCAN single point with band energies, 4 runs (spin-polarised): from 21 s (34 atoms, 24 k-points, bands at 1 k-point) to 22 min (238 atoms, 9 k-points, bands at 14 k-points, cell with vacuum) on 16 vCPUs (AMD EPYC), summing to 38 min.", "HSE06 single point with band energies (34 atoms, 24 k-points, bands at 4 k-points, spin-polarised): 2.6 min on 16 vCPUs (AMD EPYC).", "HSE06 single point (102 atoms, 6 k-points, spin-polarised, cell with vacuum): 20 min on 16 vCPUs (AMD EPYC).", "HSE06 single point (68 atoms, 8 k-points, spin-polarised, cell with vacuum): 8.8 h on 32 vCPUs (AMD EPYC).", "Together these used 341 vCPU-hours.", "These runs were for 3 cuts of its faces together."]}}